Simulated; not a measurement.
{"subject": "Diffusion of one Ni adatom on Cu(110)", "series": ["Adatoms on Cu(110), in which the adatom changes", "Ni adatoms on metals' fcc (110) faces, in which the substrate's metal changes"], "substrate": "The cell has Cu₈₄ and one adatom, in 10.07 × 10.68 Å at 90°, and is 23.1 Å high. It was cut from the fcc crystal (a = 3.561 Å in r²SCAN+rVV10), with close-packed rows along x, and its lowest 36 atoms are held. The clean slab was relaxed in each semilocal method, also from one random shake, which found nothing lower by over 0.02 eV. No other reconstruction was tried, whatever the real face does.", "method": {"r²SCAN+rVV10": "Plane-wave PAW in the DFT code, with a cutoff of 510 eV (the middle of a smooth one), 3 × 3 k-points centred on Γ, Gaussian smearing of 0.15 eV extrapolated to zero, and a dipole correction. Spin is collinear, with a free moment. Each site and saddle is converged to 0.03 eV/Å on DFT's own forces, and each saddle's DFT curvature along its path is negative or nearly zero, unless a doubt says otherwise. Forces had an SCF tolerance of 1e-6 eV an atom, which is looser than the default. Each energy had the default, and the program's search for lower electronic states.", "PBEsol": "Converged in the same way at its own lattice constant (+0.1%), with a cutoff of 420 eV. Its points began at r²SCAN+rVV10's, and it had no search of its own for other sites or paths.", "RPBE": "Converged in the same way at its own lattice constant (+3.2%), with a cutoff of 420 eV. Its points began at r²SCAN+rVV10's, and it had no search of its own for other sites or paths.", "search": "The learned potential PET-OMat-S v1.0.0, corrected to this case's 17 r²SCAN+rVV10 points, proposed the structures. From 7 unlike places it found 1 site and traced 2 paths between sites, and 2 exchanges with one surface atom, of which DFT followed the lowest if it came within about 0.6 eV of the hops. Every energy here is DFT's, but which sites a saddle joins, and the stability of each point in other directions, rest on that corrected potential.", "left_out": "The energies have no zero-point or thermal part, and no spin–orbit coupling. The cell is neutral, and the surface has no defects but those named."}, "known_errors": ["Against 87 measured barriers on flat faces, mostly of metals, r²SCAN+rVV10's median error is 26% (0.08 eV), more often too high than too low, which misses our mark of 20%. Between cases that share an adatom or a substrate and differ by over 0.1 eV, it has the right order in 169 of 186 pairs, with a mean error of 47% of the mean difference. The measurements have errors too, and those of different laboratories sometimes differ severalfold. On the 67 that all three have, the median errors are 25% in r²SCAN+rVV10, 26% in PBEsol and 19% in RPBE.", "Against 26 measured adsorption energies of metal atoms, nearly all on metals, r²SCAN+rVV10's median error is 26% (0.53 eV; always guessing the measured median gives 15%), and it binds too strongly in 21. That misses our mark of 10%.", "A harder search from other starts, begun on another potential, was made for 24 random cases of this sort. It changed none of 31 barriers by over 0.03 eV, and 2 more had a value in only one of the searches. Rearranged structures are only met by chance, and it met one over 0.1 eV below the usual search's lowest in 1 of those cases. In one its lowest site was 1.6 eV (20%) higher.", "In 15 random cases on flat metals, two more layers with a finer k-mesh and more vacuum changed barriers by a mean of 0.01 eV (2% of their mean size) and at most 0.03 eV, and adsorption energies by a mean of 0.04 eV (1% or less of their mean size) and at most 0.14 eV. In 1 case the larger cell gave no barrier. In one more the two cells' lowest sites were unlike structures, 2.8 eV apart.", "In 11 random cases on flat metals, a wider cell changed barriers by a mean of 0.01 eV (3% of their mean size) and at most 0.07 eV, and adsorption energies by a mean of 0.04 eV (1% of their mean size) and at most 0.11 eV. In one more the two cells' lowest sites were unlike structures, 1.1 eV apart."], "meanings": "An adsorption energy is from the clean slab and the free atom, and is negative where the atom binds. A barrier for hopping is the highest saddle on the lowest route that was found from the adatom's lowest site to a copy of it, less that site's energy. A structure counts as rearranged, and not as a site, if an atom of the slab has left its place, or if the adatom lies over 2 Å below where it would touch the slab from above (by covalent radii). In an exchange the adatom takes a surface atom's place, and that atom becomes the adatom. Its barrier also counts from the lowest site.", "energies_eV": {"barrier for hopping, in the easiest direction": {"r²SCAN+rVV10": 0.325, "PBEsol": 0.375, "RPBE": 0.315}, "barrier for hopping, in any other direction": {"r²SCAN+rVV10": 1.477, "PBEsol": 1.785, "RPBE": 1.44}, "barrier for exchange with a surface atom": {"r²SCAN+rVV10": 0.344, "PBEsol": 0.361, "RPBE": 0.293}, "adsorption energy": {"r²SCAN+rVV10": -3.804, "PBEsol": -4.474, "RPBE": -3.278}}, "agreement_between_methods": ["The barrier for hopping spans 0.060 eV among these 3 methods, or 18% of their mean size.", "The adsorption energy spans 1.196 eV among these 3 methods, or 31% of their mean size.", "Of the easiest hop and exchange, exchange is lower in RPBE, while the two lie within 0.02 eV in r²SCAN+rVV10 and PBEsol.", "They agree on the sign of each energy that more than one of them gives."], "rates_per_second": {"about": "At 25, 100, 250 and 400 °C, for crossing one copy of that saddle from the site that its barrier counts from, by transition-state theory with no tunnelling or recrossing. Every method takes r²SCAN+rVV10's prefactors, which treat the adatom alone, on a held slab, as a quantum harmonic oscillator. The prefactors haven't been checked against measurements, and an error of 0.1 eV in a barrier changes a rate 49-fold at 25 °C and 5.6-fold at 400 °C.", "hopping, in the easiest direction": {"prefactor": "2.7e12, 2.7e12, 2.7e12, 2.7e12 (from vibrations of 3.1, 5.0 and 5.7 THz at the site, and 5.3 and 6.1 THz across the saddle)", "r²SCAN+rVV10": "8.8e6, 1.1e8, 2.0e9, 1.0e10", "PBEsol": "1.3e6, 2.4e7, 6.7e8, 4.3e9", "RPBE": "1.3e7, 1.5e8, 2.5e9, 1.2e10", "fastest_over_slowest": "10, 6.5, 3.8, 2.8"}, "hopping, in any other direction": {"prefactor": "4.3e12, 4.2e12, 4.2e12, 4.2e12 (from vibrations of 3.1, 5.0 and 5.7 THz at the site, and 3.7 and 5.8 THz across the saddle)", "r²SCAN+rVV10": "4.6e-13, 4.8e-8, 2.5e-2, 3.7e1", "PBEsol": "2.9e-18, 3.3e-12, 2.7e-5, 1.8e-1", "RPBE": "1.9e-12, 1.5e-7, 5.6e-2, 6.9e1", "fastest_over_slowest": "6.8e5, 4.6e4, 2.1e3, 3.8e2"}, "exchange with a surface atom": {"prefactor": "2.7e12, 2.7e12, 2.7e12, 2.7e12 (assumed to be that for hopping in the easiest direction, so these rates may be tenfold off or more)", "r²SCAN+rVV10": "4.2e6, 6.2e7, 1.3e9, 7.3e9", "PBEsol": "2.2e6, 3.7e7, 9.1e8, 5.4e9", "RPBE": "3.1e7, 3.0e8, 4.1e9, 1.8e10", "fastest_over_slowest": "14, 8.3, 4.5, 3.2"}}, "routes_in_r²SCAN+rVV10": {"barrier for hopping, in the easiest direction": "The route runs along the close-packed rows. On the corrected potential the route has 1 move, of 2.5 Å, and advances by (2.5, 0.0) Å.", "barrier for hopping, in any other direction": "The route runs across the close-packed rows. On the corrected potential the route has 1 move, of 3.6 Å, and advances by (0.0, 3.6) Å.", "barrier for exchange with a surface atom": "On the corrected potential the Cu atom that is pushed out ends 4.3 Å from where the adatom was, across the close-packed rows."}, "sites_and_saddles_in_r²SCAN+rVV10": {"lowest site": {"place": "a hollow of the trough", "nearest_neighbours_A": "1 Cu at 2.31, 2 Cu at 2.42, 1 Cu at 2.43, 1 Cu at 2.44", "height_over_the_clean_slab's_outermost_atom_A": 1.07, "most_displaced_atom_of_the_slab": "Cu, by 0.10 Å", "adatom's_Bader_charge_e": 0.0, "adatom's_Hirshfeld_moment_muB": 0.9, "cell's_moment_muB": 0.92, "change_in_the_work_function_eV": -0.09, "atoms_around_the_adatom_A": "Ni 0.00 0.00 0.00; Cu 0.02 0.00 -2.31; Cu -1.23 1.81 -1.04; Cu -1.23 -1.81 -1.04; Cu 1.28 1.79 -1.04; Cu 1.28 -1.79 -1.04; Cu -2.49 0.00 -2.18; Cu 2.54 0.00 -2.18; Cu -1.24 -1.79 -3.51; Cu -1.24 1.79 -3.51; Cu 1.29 -1.79 -3.51; Cu 1.29 1.79 -3.51"}, "saddle of the hop in the easiest direction": {"energy_over_the_lowest_site_eV": 0.325, "place": "a long bridge, in the trough", "nearest_neighbours_A": "2 Cu at 2.28, 2 Cu at 2.46", "height_over_the_clean_slab's_outermost_atom_A": 1.04, "most_displaced_atom_of_the_slab": "Cu, by 0.24 Å", "adatom's_Bader_charge_e": 0.05, "adatom's_Hirshfeld_moment_muB": 0.94, "cell's_moment_muB": 0.95, "change_in_the_work_function_eV": -0.11, "adatom's_rough_share_of_the_motion_along_the_path": 0.84, "atoms_around_the_adatom_A": "Ni 0.00 0.00 0.00; Cu 0.00 2.02 -1.06; Cu 0.00 -2.02 -1.06; Cu 1.23 0.00 -2.12; Cu -1.23 0.00 -2.12; Cu 2.47 1.79 -1.00; Cu -2.48 -1.79 -1.00; Cu 2.48 -1.79 -1.00; Cu -2.49 1.79 -1.00; Cu 0.00 -1.79 -3.49; Cu 0.00 1.79 -3.49"}, "saddle of the hop in another direction": {"energy_over_the_lowest_site_eV": 1.477, "place": "a short bridge, on a row", "nearest_neighbours_A": "2 Cu at 2.30", "height_over_the_clean_slab's_outermost_atom_A": 1.9, "most_displaced_atom_of_the_slab": "Cu, by 0.04 Å", "adatom's_Bader_charge_e": 0.06, "adatom's_Hirshfeld_moment_muB": 1.22, "cell's_moment_muB": 1.3, "change_in_the_work_function_eV": -0.26, "adatom's_rough_share_of_the_motion_along_the_path": 0.96, "atoms_around_the_adatom_A": "Ni 0.00 0.00 0.00; Cu -1.30 0.00 -1.89; Cu 1.30 0.00 -1.89; Cu 0.00 1.78 -3.02; Cu 0.00 -1.78 -3.02; Cu 1.26 3.56 -1.90; Cu -1.26 3.56 -1.90; Cu 1.26 -3.56 -1.90; Cu -1.26 -3.56 -1.90; Cu 3.78 0.00 -1.89; Cu -3.78 0.00 -1.89"}, "saddle of the exchange": {"energy_over_the_lowest_site_eV": 0.344, "nearest_neighbours_A": "1 Cu at 2.29, 1 Cu at 2.33, 1 Cu at 2.38, 1 Cu at 2.49, 1 Cu at 2.54", "height_over_the_clean_slab's_outermost_atom_A": 0.8, "most_displaced_atom_of_the_slab": "Cu, by 0.93 Å, with its neighbours 1 Ni at 2.33, 1 Cu at 2.34, 1 Cu at 2.36, 1 Cu at 2.54, 1 Cu at 2.58, 1 Cu at 2.70 Å", "adatom's_Bader_charge_e": -0.01, "adatom's_Hirshfeld_moment_muB": 0.84, "cell's_moment_muB": 0.84, "change_in_the_work_function_eV": -0.03, "adatom's_rough_share_of_the_motion_along_the_path": 0.47, "atoms_around_the_adatom_A": "Ni 0.00 0.00 0.00; Cu 0.89 0.36 -2.08; Cu -0.43 -2.27 -0.36; Cu -0.42 2.20 -0.79; Cu -1.60 0.31 -1.88; Cu 1.97 -1.41 -0.76; Cu 2.07 2.04 -0.77; Cu -2.81 -1.49 -0.76; Cu -0.38 -1.47 -3.19; Cu -2.90 2.11 -0.78; Cu -0.39 2.14 -3.25; Cu 3.39 0.31 -1.93; Cu 0.91 -3.27 -2.02; Cu 2.14 -1.46 -3.25"}, "end of the exchange": {"nearest_neighbours_A": "2 Cu at 2.40, 3 Cu at 2.43, 1 Cu at 2.48, 2 Cu at 2.49", "height_over_the_clean_slab's_outermost_atom_A": -0.05, "most_displaced_atom_of_the_slab": "Cu, by 2.37 Å, with its neighbours 1 Cu at 2.33, 1 Ni at 2.40, 1 Cu at 2.43, 1 Cu at 2.45, 1 Cu at 2.48 Å", "place": "in the place of the atom that it pushed out", "adatom's_Bader_charge_e": -0.09, "adatom's_Hirshfeld_moment_muB": 0.0, "change_in_the_work_function_eV": -0.03, "atoms_around_the_adatom_A": "Ni 0.00 0.00 0.00; Cu 1.16 -1.76 1.14; Cu -0.01 0.01 -2.40; Cu -1.25 -1.79 -1.06; Cu 1.25 1.78 -1.09; Cu -1.26 1.78 -1.08; Cu 1.25 -1.78 -1.18; Cu -2.49 0.00 0.07; Cu 2.49 0.01 0.09; Cu -2.52 -0.01 -2.37; Cu 2.52 0.01 -2.38; Cu 0.00 3.56 0.05; Cu -0.01 -3.60 0.08"}}, "clean_surface": {"work_function_eV": {"r²SCAN+rVV10": 4.44, "PBEsol": 4.48, "RPBE": 4.18}, "top_layer's_d_band_centre_from_the_Fermi_level_eV": {"r²SCAN+rVV10": {"Cu": -2.43}}}, "free_atom": {"moment_muB": {"r²SCAN+rVV10": 2.0, "PBEsol": 2.0, "RPBE": 2.0}}, "run_times": ["r²SCAN+rVV10 relaxation of a bulk metal in the DFT code (1 atoms): 8 s on 8 vCPUs (AMD EPYC).", "r²SCAN+rVV10 relaxation of a clean slab (84 atoms): 425 s on 16 vCPUs (AMD EPYC).", "search for sites and paths on the learned potential PET-OMat-S v1.0.0 (85 atoms): 90 s on 8 vCPUs (Intel Xeon).", "r²SCAN+rVV10 single points that steer the search in the DFT code, 4 runs (85 atoms): 259 to 1,580 s each on 16 vCPUs (Intel Xeon).", "search for sites and paths on the learned potential PET-OMat-S v1.0.0, corrected to the DFT points so far, 2 runs (85 atoms): 195 to 209 s each on 8 vCPUs (AMD EPYC).", "r²SCAN+rVV10 points that settle a minimum, and its search for lower states, in the DFT code, 2 runs (85 atoms): 737 to 1,899 s each on 16 vCPUs (AMD EPYC, Intel Xeon).", "r²SCAN+rVV10 points that settle a saddle, and its search for lower states, in the DFT code, 3 runs (85 atoms): 2,014 to 2,426 s each on 16 vCPUs (Intel Xeon).", "r²SCAN+rVV10 single point of a clean slab, with the search for lower states, in the DFT code (84 atoms): 486 s on 16 vCPUs (AMD EPYC).", "r²SCAN+rVV10 states of a free atom in the DFT code (1 atoms): 150 s on 8 vCPUs (AMD EPYC).", "r²SCAN+rVV10 single points for the adatom's vibrations in the DFT code, 3 runs (85 atoms): 1,732 to 5,102 s each on 16 vCPUs (Intel Xeon).", "PBEsol relaxation of a bulk metal in the DFT code (1 atoms): 7 s on 8 vCPUs (AMD EPYC).", "PBEsol relaxation of a clean slab, 2 runs (84 atoms): 30 to 245 s each on 16 vCPUs (AMD EPYC).", "PBEsol single point of a clean slab, with the search for lower states, in the DFT code (84 atoms): 241 s on 16 vCPUs (AMD EPYC).", "PBEsol states of a free atom in the DFT code (1 atoms): 58 s on 8 vCPUs (AMD EPYC).", "PBEsol points that settle a minimum, and its search for lower states, in the DFT code (85 atoms): 659 s on 16 vCPUs (Intel Xeon).", "PBEsol points that settle a saddle, and its search for lower states, in the DFT code, 3 runs (85 atoms): 656 to 1,352 s each on 16 vCPUs (AMD EPYC, Intel Xeon).", "RPBE relaxation of a bulk metal in the DFT code (1 atoms): 6 s on 8 vCPUs (AMD EPYC).", "RPBE relaxation of a clean slab, 2 runs (84 atoms): 29 to 254 s each on 16 vCPUs (AMD EPYC).", "RPBE single point of a clean slab, with the search for lower states, in the DFT code (84 atoms): 245 s on 16 vCPUs (AMD EPYC).", "RPBE states of a free atom in the DFT code (1 atoms): 18 s on 8 vCPUs (AMD EPYC).", "RPBE points that settle a minimum, and its search for lower states, in the DFT code (85 atoms): 910 s on 16 vCPUs (Intel Xeon).", "RPBE points that settle a saddle, and its search for lower states, in the DFT code, 3 runs (85 atoms): 606 to 1,051 s each on 16 vCPUs (AMD EPYC)."]}